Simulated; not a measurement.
{"formula": "Rb2Na2BaSb2", "space_group": "R-3m", "property": "effective masses", "method": {"name": "r²SCAN+rVV10 without spin–orbit coupling or phonons, as the bare bands' conductivity masses, averaged over each edge's carriers at 300 K", "program": "The DFT code and BoltzTraP2 26.3.1", "known_error": "In our tests against HSE06 with spin–orbit coupling, r²SCAN's mean masses were 8% off for the electrons of 12 semiconductors and 13% off for the holes of nine, which were mostly too light."}, "notes": ["A carrier's mass is the harmonic mean over directions.", "The distance to the next band is the least at one k-point, among the states within 0.1 eV of the edge.", "Spin–orbit coupling on its heavy atoms can change the masses markedly.", "Spin–orbit coupling splits a degenerate valence top, and can make the holes' density-of-states mass lighter.", "Coordinates of k are in the reciprocal axes of the conventional cell.", "The remaining notes are on the crystal's structure and ground state.", "Without spin–orbit coupling, a narrow gap in r²SCAN+rVV10 of a compound of Sb, Te, Hg or Tl can be too wide as well as too narrow.", "With spin–orbit coupling a gap in r²SCAN+rVV10 is usually too narrow, so it needn't be nearer the real one than the gap without."], "values": {"electron_mass_mₑ": 0.18, "electron_masses_by_direction_mₑ": {"in the ab plane": 0.2, "along c": 0.16}, "electron_density_of_states_mass_mₑ": 0.17, "effective_density_of_conduction_states_at_300_K_per_cm3": 1.8e+18, "conduction_bottom_at": "Γ", "distance_to_the_next_conduction_band_eV": 1.08, "hole_mass_mₑ": 1.2, "hole_masses_by_direction_mₑ": {"in the ab plane": 1.0, "along c": 1.7}, "hole_density_of_states_mass_mₑ": 2.5, "effective_density_of_valence_states_at_300_K_per_cm3": 9.9e+19, "valence_top_at": "zone-boundary point k = (0, 0, 1.5)", "distance_to_the_next_valence_band_eV": 0.0}, "structure": {"cell": {"a": 5.499, "c": 29.662}, "sites": [["Rb", "6c", 0, 0, 0.1337], ["Na", "6c", 0, 0, 0.3885], ["Ba", "3a", 0, 0, 0], ["Sb", "6c", 0, 0, 0.2669]], "relaxed_in": "r²SCAN+rVV10", "starting_structure": "a calculated one from the Alexandria database"}, "ground_state": {"method": "r²SCAN+rVV10", "program": "dft", "energy_above_hull_meV_per_atom": 24, "magnetic_order": "none"}, "notes_on_the_results": {"notes": ["Two bands meet at the valence top, to within 5 meV."]}, "run_times": {"this_property": ["r²SCAN+rVV10 single point with band energies (7 atoms, 49 k-points, bands at 32 k-points): 11 s on 4 vCPUs (Intel Xeon).", "r²SCAN+rVV10 single point with band energies, 5 runs (7 atoms, 49 k-points): from 8 s (bands at 320 k-points) to 20 s (bands at 252 k-points) on 16 vCPUs (Intel Xeon), summing to 69 s.", "BoltzTraP2, band interpolation and Boltzmann transport (7 atoms, 4 bands, 646 irreducible k-points): 31 s on 4 vCPUs (Intel Xeon).", "Together these used 21 vCPU-minutes."]}}